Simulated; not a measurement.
{"fragment": "MoP(PF3)2", "formula": "MoP3F6", "face": "β-Mo₂N(001)", "about": "Part of a network of reactions for the thermal atomic layer deposition of Mo2N on itself. The slab was cut from the crystal at rev-vdW-DF2's lattice (a = 4.244, c = 7.987 Å), and is 10.3 Å thick, with its lowest 67% of atoms held and Mo and N outermost. In rev-vdW-DF2 it had the lowest surface energy of 12 endings with the film's own formula, of 8 low-index faces that aren't polar, each in its smallest cell. In rev-vdW-DF2's tests of this slab with Cl, CO and an adatom, a finer k-mesh than the energies' moved an energy of adsorption by up to 0.03 eV (1.3%), a wider cell (where the site was the same) by 0.01 eV (0.4%), and more held layers by 0.01 eV (0.6%), where the percentages are of those energies' mean size. In rev-vdW-DF2 3.5% of the bulk crystal's phonon modes are imaginary, down to 125i cm⁻¹, so it may distort, though this slab didn't. By that functional's static energies this ending would take up more N wherever the film is stable, so a lone fragment here binds to a face that would probably be partly covered. Vibrations are taken on a rigid slab, so by the reduced mass the stretch of a bond to one of its N, other than H's, can be a quarter or more too low. The film is taken to be this form of the crystal, though it may grow in another, or be amorphous.", "method": "Plane-wave PAW DFT. rev-vdW-DF2 made the structures and vibrations, from starts that learned potentials proposed, and r²SCAN+rVV10, optB88-vdW and RPBE are single points on those structures. optB88-vdW is close kin to rev-vdW-DF2, so their agreement shows little, and RPBE has no dispersion, so it binds large fragments too weakly. A star marks what is adsorbed. Each fragment is alone in its cell on a clean face, where a film that grows is crowded and rough. Energies are electronic, with no zero-point energy unless they say so. The slab is Mo108N54, with its lowest 108 atoms held, in a cell of 1.62 nm² by 27.5 Å, with a dipole correction. Its k-mesh is 2×2 shifted for structures and 2×2 shifted for energies, which are extrapolated from a Gaussian smearing of 0.2 eV. Each energy had a search for lower electronic states. rev-vdW-DF2's also tested for a magnet, and the other methods have spin only where it found one. Free molecules and solids were relaxed in rev-vdW-DF2 too, in cells and meshes of their own, and each method has one cutoff for them and the slab. Atoms count as bonded within 1.22 times the sum of their covalent radii plus 0.1 Å, and hollows of different stacking aren't told apart. Wavenumbers are with the slab held still, so by the reduced mass the stretch of a bond to one of its atoms is too low, by up to about half where that atom is much the lighter.", "search": "The learned potential PET-MAD relaxed 112 starts, which were made by docking it at random sites. It then tried 96 changes to the lowest. Another learned potential relaxed 144 more starts. DFT relaxed 4 of the proposed structures.", "known_errors": ["Against 9 binding energies of H, O and small molecules on Ru, Rh and Ir, derived from measurements, the mean absolute error was 0.33 eV (29% of the mean size) in rev-vdW-DF2, 0.49 (43%) in r²SCAN+rVV10, 0.33 (29%) in optB88-vdW and 0.29 (25%) in RPBE. In rev-vdW-DF2, all of them were too strong. RPBE's error is mostly that of NH₃ and two alkanes, which it binds too weakly or not at all. In rev-vdW-DF2, 7 differences between them of over 0.2 eV (0.61 on average) were 25% off, and 100% had the right sign. So rev-vdW-DF2 missed our pass mark (0.2 eV and 25%, with differences under 50% off and 85% right in sign). Trends between faces are barely tested. No measured case had a halogen, a precursor or a large ligand, or was on Mo or a compound.", "In all 26 whole reactions that were checked against tabulated enthalpies (of metal halides, carbonyls and RuO₄), all four methods put the way from the gaseous precursor to the film too far uphill, by a mean 1.6 to 1.9 eV a molecule (47% to 57% of the mean size). Their spread doesn't show this error, and how it's shared among the steps is unknown.", "A random 75 early fragments were searched again, about three times as hard and from another seed. In rev-vdW-DF2 that found a state over 0.1 eV lower (3% of a mean formation energy) in 6 of them, by at most 0.8 eV. The larger ones among them had had about 50 to 65 starts on PET-MAD, where later ones have 112."], "first_starts_that_became_something_else_on_PET-MAD": {"Mo(PF2)P(PF3)* + F*": 21, "Mo(PF3)2* + P*": 7, "Mo(PF2)2P* + 2 F*": 6, "Mo(PF2)PF(PF3)*": 4, "others": 33}, "formation_energy_eV": {"reaction": "Mo(solid) + 6 HF(g) + 3 PH3(g) → MoP(PF3)2* + 7.5 H2(g)", "rev-vdW-DF2": -6.63, "r²SCAN+rVV10": -7.37, "optB88-vdW": -6.93, "RPBE": -4.1, "range": "3.27 eV, 52% of their mean size (0.74 eV without RPBE)", "signs": "agree"}, "in_rev-vdW-DF2": {"bonded": "Mo to 3 Mo and 1 N; F to 1 Mo (×2); P to 4 Mo", "bonds_to_the_slab_Å": {"Mo1–N(s)": [2.08], "Mo1–Mo(s)": [2.56, 2.85, 3.1], "F4–Mo(s)": [2.4], "F5–Mo(s)": [2.24], "P10–Mo(s)": [2.5, 2.54, 2.54, 2.73]}, "own_bonds_Å": {"Mo1–P3": 2.24, "F2–P3": 1.59, "P3–F4": 1.71, "P3–F5": 1.77, "Mo1–P7": 2.38, "F6–P7": 1.58, "P7–F8": 1.58, "P7–F9": 1.58, "Mo1–P10": 2.53}, "bader_charge_e": -1.02, "bader_charges_e": {"Mo1": 0.58, "F2": -0.79, "P3": 1.67, "F4": -0.8, "F5": -0.78, "F6": -0.8, "P7": 2.22, "F8": -0.79, "F9": -0.8, "P10": -0.74}, "work_function_eV": {"clean": 4.16, "with_it": 4.88}, "d_band_centre_of_the_bonded_atoms_when_clean_eV": -0.32, "largest_move_of_a_slab_atom_Å": 0.25, "wavenumbers_cm-1": "22 27 33 76 86 109 120 136 147 174 186 191 221 226 269 272 295 306 327 342 346 350 398 474 479 523 775 803 815 827", "poses_and_their_eV_above_it_on_the_structures_mesh": [["Mo to 4 Mo and 1 N; F to 1 Mo; P to 4 Mo", -0.01], ["Mo to 3 Mo and 1 N; F to 1 Mo (×2); P to 4 Mo", 0.0]], "structure_Å": "Mo1 0.00 0.00 1.68; F2 2.04 1.66 3.88; P3 1.71 1.28 2.37; F4 3.37 1.25 1.98; F5 1.79 2.99 1.92; F6 -0.21 -1.47 4.77; P7 -0.87 -0.34 3.88; F8 -0.84 0.82 4.95; F9 -2.38 -0.75 4.08; P10 -2.07 1.40 1.28; Mo(s) -0.22 1.47 -0.41; N(s) -0.16 -0.80 -0.23; Mo(s) -2.37 -0.65 -0.20; Mo(s) 2.02 -0.70 -0.21; Mo(s) 4.06 1.41 -0.31; Mo(s) 1.98 3.52 -0.25; Mo(s) -4.33 1.42 -0.25; Mo(s) -2.34 3.42 -0.23"}, "run_times": ["a search for a fragment's poses with the learned potential PET-MAD (172 atoms): 2,904 s on 16 vCPUs (Intel Xeon).", "relaxations with a learned potential, and not DFT (172 atoms): 47 s on one shared H100.", "rev-vdW-DF2 relaxation of a slab, 5 runs (162 to 172 atoms): 446 to 1,627 s each on 16 vCPUs (AMD EPYC, Intel Xeon).", "rev-vdW-DF2 single point on a slab, with a search for lower electronic states, 4 runs (162 to 172 atoms): 73 to 1,584 s each on 16 vCPUs (AMD EPYC, Intel Xeon).", "r²SCAN+rVV10 single point on a slab, with a search for lower electronic states, 2 runs (162 to 172 atoms): 229 to 501 s each on 16 vCPUs (AMD EPYC, Intel Xeon).", "optB88-vdW single point on a slab, with a search for lower electronic states, 2 runs (162 to 172 atoms): 86 to 88 s each on 16 vCPUs (AMD EPYC, Intel Xeon).", "RPBE single point on a slab, with a search for lower electronic states, 2 runs (162 to 172 atoms): 68 to 85 s each on 16 vCPUs (AMD EPYC).", "rev-vdW-DF2 force constants of an adsorbate by finite differences in the DFT code, 2 runs (172 atoms): 1,696 to 4,113 s each on 16 vCPUs (Intel Xeon)."]}